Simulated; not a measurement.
{"property": "how strain changes a point defect's energies", "host": "B20 CoSi", "formula": "CoSi", "defect": "a vacancy of Si", "symbol": "v_Si", "method": "Plane-wave PAW DFT, in a supercell of 128 sites with 4×4×4 k-points, Methfessel–Paxton smearing of 0.2 eV and the defect's own symmetry, at 0 K and without vibrations, dispersion or spin–orbit coupling. It started on that site and was rattled and relaxed, and no other site was searched. PBEsol relaxed the atoms to 0.005 eV/Å without strain, and to 0.01 at each strain of the series. r²SCAN and RPBE each moved the atoms again, without strain. Each method has its own lattice and elastic constants, and its cutoff's middle is 390 eV in PBEsol, 570 eV in r²SCAN and 390 eV in RPBE. Each relaxed cell was searched for lower electronic states of that symmetry. A strained one starts from the unstrained structure and magnetic order, so another form may come lower under strain. Dipoles come from the stress less the perfect supercell's, averaged over the defect's own symmetry.", "known_error": "On about 4×4×4 k-points the main method (PBEsol, or RPBE in Fe, Co and Ni) missed 63 measured volumes of solutes and vacancies in elemental metals by just over 25% of their mean size on average, with every clear sign right, which narrowly fails a mark that was set beforehand. It was worst in iron and for both vacancies that were checked, whose contractions came out about twice the measured ones. No compound was checked. The series' departures from straight lines depend on the k-mesh, and are unsure.", "definitions": "Strain and stress are positive in tension. The conventional cell's a lies along x and its b in the plane of x and y, and tensors are listed as xx, yy, zz, yz, xz and xy. The elastic dipole is minus the formation energy's slope in the strain, with the atoms' chemical potentials fixed. The relaxation volume is that energy's slope in the pressure, where 1 Å³ is 6.24 meV/GPa. It's the crystal's change of volume at a fixed number of sites. An atom's listed neighbours are only its nearest, and may leave out bonds that are over about a tenth longer. So these volumes and the series leave out the new site that a vacancy's atom may take elsewhere, which its formation volume and enthalpy would include. Under biaxial strain the crystal is a film on the named plane with a free face, and under uniaxial stress a bar along the named direction with free sides, both by linear elasticity.", "notes": [], "host_crystal": {"space_group": "P2_13", "a_b_c_Å": {"PBEsol": [4.385, 4.385, 4.385], "r²SCAN": [4.382, 4.382, 4.382], "RPBE": [4.458, 4.458, 4.458]}, "volume_per_atom_Å3": {"PBEsol": 10.54, "r²SCAN": 10.52, "RPBE": 11.08}, "bulk_modulus_GPa": {"PBEsol": 241, "r²SCAN": 246, "RPBE": 208}, "elastic_constants_in_PBEsol_GPa": {"C11": 406, "C12": 159, "C44": 131}}, "structure_in_PBEsol": {"point_group_within_0.04_Å": "3", "in_words": "A site of Si, which in the perfect crystal has 7 neighbours at a mean 2.35 Å, is empty, with 7 Co at 2.31 to 2.45 Å from its middle.", "nearest_atoms_Å": ["Co 1.33 1.33 1.33", "Co -2.21 0.04 -0.88", "Co 0.04 -0.88 -2.21", "Co -0.88 -2.21 0.04", "Co -0.90 2.28 0.06", "Co 0.06 -0.90 2.28", "Co 2.28 0.06 -0.90"]}, "change_in_the_cell's_moment_μB": {"PBEsol": 0.0, "r²SCAN": 5.8, "RPBE": 0.0}, "elastic_dipole_eV": {"PBEsol": [-3.7, -3.7, -3.7, 0.3, 0.3, 0.3], "r²SCAN": [0.3, 0.3, 0.3, 0.7, 0.7, 0.7], "RPBE": [-2.7, -2.7, -2.7, 0.4, 0.4, 0.4]}, "relaxation_volume_Å3": {"PBEsol": -2.4, "r²SCAN": 0.2, "RPBE": -2.0}, "slopes_of_the_formation_energy": {"meV_per_%_of_biaxial_strain": {"(0 0 1)": {"PBEsol": 44, "r²SCAN": -3, "RPBE": 32}}, "meV_per_%_of_strain_under_uniaxial_stress": {"[1 0 0]": {"PBEsol": 16, "r²SCAN": -1, "RPBE": 11}}}, "agreement_of_the_methods": "Each of the defect's volumes and slopes has 3 methods. Of the 3 that aren't close to zero, they differ on the sign of 3 (the volume of the defect, the biaxial slope for the defect on (0 0 1) and the uniaxial slope for the defect on [1 0 0]), and their range is a median 108% of the largest size.", "series_in_PBEsol": {"hydrostatic_pressure": {"volume_change_%": [-1.5, 0.0, 1.5], "pressure_GPa": [3.76, 0.0, -3.48], "defect": {"change_in_formation_energy_meV": [-61, 0, 49], "mean_distance_from_an_empty_site_of_Si_to_its_neighbours_Å": [2.376, 2.395, 2.413]}}, "biaxial_strain_on_(0 0 1)": {"strain_%": [-2.0, -1.0, 0.0, 1.0, 2.0], "stress_GPa": [-9.63, -4.6, 0.0, 4.21, 8.05], "volume_change_per_unit_strain": 1.22, "defect": {"change_in_formation_energy_meV": [-127, -54, 0, 36, 54], "mean_distance_from_an_empty_site_of_Si_to_its_neighbours_Å": [2.363, 2.379, 2.395, 2.41, 2.425]}}, "uniaxial_stress_along_[1 0 0]": {"strain_%": [-1.0, 0.0, 1.0], "stress_GPa": [-3.31, 0.0, 3.02], "volume_change_per_unit_strain": 0.44, "defect": {"change_in_formation_energy_meV": [-20, 0, 13], "mean_distance_from_an_empty_site_of_Si_to_its_neighbours_Å": [2.389, 2.395, 2.4]}}}, "run_times": ["PBEsol relaxation, in the DFT code (127 atoms): 21 s on 32 vCPUs (AMD EPYC).", "PBEsol relaxation and search for lower states of the perfect supercell, in the DFT code (128 atoms): 75 s on 32 vCPUs (AMD EPYC).", "PBEsol relaxation and search for lower states, in the DFT code (127 atoms): 247 s on 32 vCPUs (AMD EPYC).", "PBEsol relaxations and searches for lower states under strain of the perfect supercell, in the DFT code, 3 runs (128 atoms): 165 to 366 s each on 32 vCPUs (AMD EPYC).", "PBEsol relaxations and searches for lower states under strain, in the DFT code, 3 runs (127 atoms): 532 to 1,387 s each on 32 vCPUs (AMD EPYC).", "r²SCAN relaxation and search for lower states of the perfect supercell, in the DFT code (128 atoms): 139 s on 32 vCPUs (AMD EPYC).", "r²SCAN relaxation and search for lower states, in the DFT code (127 atoms): 1,043 s on 32 vCPUs (AMD EPYC).", "RPBE relaxation and search for lower states of the perfect supercell, in the DFT code (128 atoms): 73 s on 32 vCPUs (AMD EPYC).", "RPBE relaxation and search for lower states, in the DFT code (127 atoms): 600 s on 32 vCPUs (AMD EPYC)."]}